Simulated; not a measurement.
{"property": "adsorption energy", "adsorbate": "W(CO)6", "adsorbate_name": "hexacarbonyltungsten", "adsorbate_formula": "C6O6W", "surface": "bare C54-TiSi₂(001)", "series": ["Adsorption of the metal carbonyls on bare C54-TiSi₂(001), changing the metal", "Adsorption of compounds of W on bare C54-TiSi₂(001), changing the ligands", "Adsorption of W(CO)6 on bare silicides and aluminides, changing the compound"], "definition": "The energy of the slab with one adsorbate, less those of the relaxed clean slab and the free adsorbate, so that a negative one means binding. It has no zero-point, thermal or spin–orbit term.", "method": "Plane-wave PAW DFT, with a dipole correction and Gaussian smearing of 0.2 eV, extrapolated to none. r²SCAN+rVV10 relaxed the slabs at a cutoff of 570 eV with a shifted 2×2 mesh, and their energies are single points with a Γ-centred 3×3 mesh. rev-vdW-DF2, vdW-DF2 and optB88-vdW each relaxed the lowest structure and its references again, with no search of its own (so a looser form may be lower in it) and with the slab scaled to its own lattice, at 510 eV (570 for vdW-DF2 and optB88-vdW). The free adsorbate is in a box, at Γ with 0.01 eV of smearing, relaxed from a conformer that the learned potential OrbMol chose. The DFT code's cutoffs are the middle of a smooth edge, and its single points have its search for lower electronic states. The slab's runs have no spin, and that with the adsorbate was tested for a magnetic state.", "slab": "The slab was cut from the bulk crystal, with 4 atomic layers. The lowest 2 are held at the bulk's places. Its cell has 32 Ti and 64 Si, and one adsorbate on one side, which is 0.64 per nm².", "search": "The learned potential PET-MAD with D3 and another learned potential proposed poses from 240 starts and 64 further moves. DFT took a few steps in 14 trials, and went on to relax 5. The search was for the whole molecule, and didn't look for its reactions, whose products may lie much lower. DFT also started from the structure that was found for Mo(CO)6 on the same slab, with its metal replaced. Starts were put in contact, so a barrier may lie between the gas and a structure here.", "known_errors": "This sort of face wasn't checked against measurements. On others r²SCAN+rVV10 mostly bound small adsorbates too strongly, with mean errors of 23% for atoms, radicals and CO on bare metals, 31% for other molecules there and 41% on bare conducting compounds. Against the RPA on its own structures, on Cu, Ru, Mo and TiN, r²SCAN+rVV10 bound molecules more strongly by 0.42 eV on average (44%, in 38 cases), and atoms and radicals by 0.45 eV (12%, in 17). rev-vdW-DF2 did so by 21% and 13%. In 70 random cases, two searches that were at least as thorough as this one differed by over 0.05 eV in five (by up to 1.2 eV, or about 50%), and in a sixth only one of them found a minimum with the molecule whole. So a lower structure is missed in a few per cent or more. In 25 cases, 1.3 to 2 times the area moved the energy by 0.02 eV on average (1%), and 0.19 at most. On ten metallic faces two more held layers moved CO's and O's energies by 0.06 eV on average (2%), and by 0.13 at most.", "notes": ["This four-layer slab takes a slight (2×1) distortion, which is calculated and not a measured one.", "The energies here count from a higher, metastable form."], "doubts": ["Some of these results are doubtful; see the notes after them."], "adsorption_energy_eV": {"r²SCAN+rVV10": -3.35, "rev-vdW-DF2": -3.05, "vdW-DF2": null, "optB88-vdW": null}, "why_null": {"vdW-DF2": "The slab doesn't keep its form in that functional, where atoms of the clean one moved by up to 1.0 Å.", "optB88-vdW": "It didn't keep this form in that functional. It is split into C6O4W (bonded to the surface's Si and Ti) and 2 × O (bonded to the surface's Si and Ti). Within the adsorbate 2 C–O bonds opened."}, "agreement": "The 2 functionals agree on the sign. They span 0.30 eV, or 9% of r²SCAN+rVV10's value.", "lower_product_from_another_start": {"about": "So in r²SCAN+rVV10 the whole adsorbate is at best metastable. The barrier to this wasn't calculated and may be high, and other products may lie lower.", "binding": "It is split into C6O5W (bonded to the surface's Si and Ti) and O (bonded to the surface's Si and Ti). Within the adsorbate 1 C–O bond opened.", "energy_from_the_same_zero_eV": {"r²SCAN+rVV10": -4.35, "rev-vdW-DF2": -3.93, "vdW-DF2": null, "optB88-vdW": -4.12}, "why_null": {"vdW-DF2": "The slab doesn't keep its form in that functional, where atoms of the clean one moved by up to 1.0 Å."}}, "log10_of_the_desorption_rate_per_s": {"about": "Only an estimate, which takes the binding energy for the barrier. Its prefactor of 1e16 per second is assumed, and could be off by two or three powers of ten. Each 0.1 eV of error in the energy is about another, and r²SCAN+rVV10 mostly binds too strongly, so the true rate is probably higher, and may lie outside the range. A reaction may come first.", "150 °C": {"r²SCAN+rVV10": -24, "range_over_the_functionals": [-24, -20]}, "300 °C": {"r²SCAN+rVV10": -13, "range_over_the_functionals": [-13, -11]}}, "in_r²SCAN+rVV10": {"geometry": {"about": "A bond here is a distance within 0.4 Å of the sum of two covalent radii, or 0.3 Å with H.", "binding": "2 of its C are each bonded to 2 Si and 1 Ti of the surface; 2 of its O are each bonded to 1 Si and 1 Ti of the surface; 1 of its O is bonded to 1 Ti of the surface; 1 of its C is bonded to 1 Ti of the surface.", "bonds_to_the_surface": {"adsorbate C (which had bonds to 1 O and 1 W) to surface Ti": {"ang": [2.12, 2.13, 2.38], "bond_index_ICOBI": [0.58, 0.58, 0.22]}, "adsorbate O (which had bonds to 1 C) to surface Ti": {"ang": [2.15, 2.16, 2.16], "bond_index_ICOBI": [0.35, 0.3, 0.34]}, "adsorbate O (which had bonds to 1 C) to surface Si": {"ang": [1.76, 1.76], "bond_index_ICOBI": [0.53, 0.51]}, "adsorbate C (which had bonds to 1 O and 1 W) to surface Si": {"ang": [1.91, 1.91, 2.08, 2.11], "bond_index_ICOBI": [0.78, 0.79, 0.37, 0.34]}}, "height_of_its_lowest_C_over_the_outermost_Si_and_Ti_ang": 1.06, "its_most_changed_bonds_free_and_adsorbed_ang": {"C–O": [[1.142, 1.487], [1.142, 1.48], [1.142, 1.206], [1.142, 1.148]], "W–C": [[2.048, 2.247], [2.048, 2.221], [2.048, 1.997], [2.048, 2.012]]}, "largest_move_in_the_slab_but_for_H_ang": {"Si": 0.4}, "shortest_distance_to_its_periodic_images_ang": 6.77}, "parts_of_the_energy_eV": {"straining_the_slab": 0.82, "straining_the_adsorbate": 8.48, "joining_the_two_in_those_shapes": -12.65}, "rVV10's_term_within_the_whole_eV": -0.81, "bader_charges_e": {"net_on_the_adsorbate's_atoms": -4.98, "at_its_closest_bonds_before_and_after": {"adsorbate O (which had bonds to 1 C)": [-1.17, -1.31], "surface Ti": [1.23, 1.43], "adsorbate C (which had bonds to 1 O and 1 W)": [0.9, -1.15], "surface Si": [-0.58, 0.49]}}, "dipole_of_the_free_adsorbate_debye": 0.0, "work_function_clean_and_covered_eV": [3.84, 4.51], "d_band_centre_of_the_clean_site_from_the_fermi_level_eV": {"Ti": 0.96}, "other_relaxed_structures": [{"binding": "2 of its O are each bonded to 1 Ti of the surface; 2 of its C are each bonded to 2 Si and 1 Ti of the surface; its W is bonded to 1 Si of the surface; 1 of its C is bonded to 1 Ti of the surface.", "closest_bonds": ["adsorbate O (which had bonds to 1 C) to surface Ti, 1.89 Å", "adsorbate O (which had bonds to 1 C) to surface Ti, 1.93 Å"], "energy_from_the_same_zero_eV": -3.05}, {"binding": "2 of its O are each bonded to 1 Ti of the surface; 1 of its C is bonded to 1 Si and 1 Ti of the surface; 1 of its C is bonded to 2 Si and 1 Ti of the surface; 1 of its O is bonded to 1 Si and 1 Ti of the surface; its W is bonded to 1 Si of the surface; 1 of its C is bonded to 1 Ti of the surface.", "closest_bonds": ["adsorbate O (which had bonds to 1 C) to surface Ti, 1.91 Å", "adsorbate C (which had bonds to 1 O and 1 W) to surface Ti, 2.10 Å"], "energy_from_the_same_zero_eV": -2.6}], "structure": {"about": "In Å, from the slab's nearest atom, with z along the outward normal.", "cell_ang": [[12.547, 0.0, 0.0], [-1.763, 12.492, 0.0], [0.0, 0.0, 27.0]], "adsorbate": ["W 2.86 -1.85 2.47", "C 2.79 -0.23 3.66", "O 2.72 0.74 4.28", "C 1.11 -2.39 3.42", "O 0.19 -2.66 4.05", "C 3.71 -3.22 3.68", "O 4.18 -4.04 4.33", "C 1.75 -0.56 1.05", "O 0.99 0.70 1.27", "C 4.74 -1.27 2.16", "O 5.90 -0.92 2.21", "C 2.79 -3.57 1.03", "O 2.95 -5.03 1.28"], "nearest_atoms_of_the_slab": ["Si 0.00 0.00 0.00", "Si 1.70 -5.03 0.03", "Si 3.20 -0.26 -0.15", "Si 4.16 -2.92 -0.13", "Ti 1.37 -2.37 0.00", "Ti 4.59 -5.57 0.01", "Ti 5.78 -0.87 0.05", "Ti 1.96 2.14 -0.02", "Si -0.91 2.79 -0.10", "Si 2.89 -7.90 -0.07", "Si 1.65 -3.76 -2.18", "Si 0.68 -1.16 -2.19", "Si 8.37 -1.67 -0.10", "Si 6.57 -3.68 0.09", "Si 4.83 1.64 -0.03", "Si 4.24 -4.28 -2.16", "Si 2.50 0.90 -2.17", "Si 7.36 1.47 -0.08", "Ti 2.45 -6.36 -2.09", "Ti -0.20 1.42 -2.12", "Ti 0.19 -7.20 -0.07", "Ti 3.42 -1.68 -2.18", "Si -1.68 -1.87 0.00", "Ti -2.60 0.64 -0.10", "Si -0.74 -4.73 0.01"]}}, "as_the_other_functionals_relaxed_it": {"rev-vdW-DF2": {"lattice_longer_by_percent": 0.6, "bond_from_its_C_to_Ti_ang": 2.13}}, "orbital_levels_from_the_vacuum_eV": {"about": "An empty level within 1.2 eV of the vacuum is left out.", "r²SCAN+rVV10": {"free_adsorbate": {"highest_filled": -6.6, "lowest_empty": -2.74}}}, "notes_on_the_results": {"doubts": ["In rev-vdW-DF2 an atom of the slab far from the adsorbate moved by 0.3 Å, so that value may depend on the size of the cell, and compare two forms of the slab."]}, "runs_below": "They are those on the slab with its adsorbate, and any that ran out of memory. The references' had like inputs, and are left out with their warnings. The first steps were stopped after six on purpose, which the DFT code can call a failure.", "run_times": ["relaxations with a learned potential, and not DFT (109 atoms): 32 s on one shared H100.", "search for poses with the learned potential PET-MAD-S 1.6.0 and D3 (109 atoms): 1,480 s on 16 vCPUs (Intel Xeon).", "r²SCAN+rVV10 first steps from several poses in the DFT code, 4 runs (109 atoms): 456 to 2,496 s each on 8 vCPUs (AMD EPYC, Intel Xeon).", "r²SCAN+rVV10 relaxation, 5 runs (109 atoms): 244 to 1,116 s each on 8 vCPUs (AMD EPYC, Intel Xeon).", "r²SCAN+rVV10 single point (109 atoms): 1,340 s on 32 vCPUs (Intel Xeon).", "r²SCAN+rVV10 single point, 3 runs (109 atoms): 220 to 578 s each on 16 vCPUs (AMD EPYC, Intel Xeon).", "rev-vdW-DF2 relaxation, 2 runs (109 atoms): 508 to 1,086 s each on 8 vCPUs (AMD EPYC, Intel Xeon).", "rev-vdW-DF2 single point, 2 runs (109 atoms): 83 to 154 s each on 16 vCPUs (Intel Xeon).", "vdW-DF2 relaxation, 2 runs (109 atoms): 487 to 786 s each on 8 vCPUs (AMD EPYC).", "vdW-DF2 single point, 2 runs (109 atoms): 78 to 129 s each on 16 vCPUs (AMD EPYC, Intel Xeon).", "optB88-vdW relaxation, 2 runs (109 atoms): 547 to 637 s each on 8 vCPUs (AMD EPYC).", "optB88-vdW single point, 2 runs (109 atoms): 64 to 141 s each on 16 vCPUs (AMD EPYC, Intel Xeon)."]}